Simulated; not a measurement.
{"property": "capture of carriers at a defect's level", "host": "zinc-blende GaP", "formula": "GaP", "space_group": "F-43m", "defect": "an interstitial Ga", "symbol": "Ga_i", "level": "(+2/+1)", "series": ["Capture at the levels of Ga_i in zinc-blende GaP", "Capture at the (+2/+1) level of Ga_i in zinc-blende GaP, alone and with a neighbouring defect", "Capture at the (+2/+1) level of interstitials in zinc-blende GaP", "Capture at the (+2/+1) level of interstitial Ga, in several hosts"], "method": "Every value is calculated by DFT, and not measured, in our plane-wave PAW DFT code. Each is under its method's name: the screened hybrid HSE06; DD-r²SCAN, which is r²SCAN with a share of 1/ε∞ = 0.107 of unscreened exact exchange; the middle-range hybrid HISS; or plain r²SCAN, whose gap is too narrow. The cell has 216 sites, on r²SCAN's lattice, with one mean-value k-point and smooth cutoffs centred on 300 eV (HSE06 and HISS) and 360 eV (DD-r²SCAN and r²SCAN). Each charge's start came from a search of many sites, shapes and spins in r²SCAN and HSE06. HSE06 relaxed those starts. To find two states that a downhill path joins, one charge's structure is then given the other charge and relaxed. Each method relaxed both states at those spins, and followed each along the line through the minima, with closed shells kept unpolarised. Lower electronic states were searched for at both minima's structures, and not at the other points. The points take a looser SCF tolerance than the default, which moved a test's energy by under 0.2 meV. Where the carrier leaves its orbital on the defect, the difference of the two curves is extended as a straight line. Levels have Kumagai and Oba's correction (Phys. Rev. B 89, 195205), and count from that method's own band edges. The ions beyond the cell are added, as a second vibration that a point charge displaces, to the relaxation energies, Huang–Rhys factors, light, barriers and cross-sections. Cross-sections follow Alkauskas, Yan and Van de Walle (Phys. Rev. B 90, 075202), on each method's anharmonic curves. All take HSE06's electron–phonon coupling with the bands within 26 meV of the edge, uncorrected for the cell's charge, and a point charge's Sommerfeld factor at HSE06's harmonic mean mass. That analysis is by our own code. There is no spin–orbit coupling, dispersion term, vibrational entropy or narrowing of the gap by vibrations.", "lab_check": {"result": "This kind missed most of the marks that were set before it was compared with measurements. Only its levels passed. The figures are HSE06's, mostly for Si, Ge and GaN, and no gate oxide or silicon nitride was checked.", "levels": "Passed in HSE06 and DD-r²SCAN, and missed in the other two. 55 of 57 were found, and missed by 0.13 eV on average (10% of the gap), and by up to 0.67. DD-r²SCAN's missed by 0.13, HISS's by 0.18 and r²SCAN's by 0.28. Differences within a host missed by 0.14 eV, which is 90% of their mean size, though those over 0.2 eV had the right sign in 93% of pairs. The only three in oxides (Ga₂O₃ and ZnO) were all about 0.4 eV too shallow (34 to 71% of their depth). HSE06's gaps of GaN and AlN are 8% too narrow, and the other hybrids' 5 to 16% too wide. Oxides' gaps may be further off.", "relaxation_energies": "Missed. 20 were too large by 0.17 eV on average (53% of the measured mean), as an offset and not a factor, and the other hybrids' were larger still. In GaN about 0.07 eV of that comes from how the measured ones are defined. Changes within a host were good to 28%, and those over 0.1 eV had the right sign in 96% of pairs. Ten phonon energies were 37% too low, largely as they leave out the ions beyond the cell.", "light": "Missed. All 16 energies were too low, by 0.45 eV on average (17%; DD-r²SCAN's missed by 12% and HISS's by 11%) and by up to 1.3 in ZnO, though changes over 0.2 eV within a host all had the right sign. Ten widths in GaN were within 11% on average, but their order was unreliable.", "cross_sections": "Missed badly. 30 of 44 got a value. The 16 that release under three times their relaxation energy were off by a median factor of 10, and by up to 10⁵. The other 14 were off by a median factor of about 6,000, and by up to 10¹⁰ or more, nearly all too low, as were all 7 at attractive centres.", "barriers": "Missed. The cross-sections' own had a value for only 11, which missed by 0.02 eV on average, or as much as their size. Of the 16 classical barriers on the curves, 8 were under 0.1 eV, and the rest were 0.12 to 2.3 eV. So a high barrier or a small cross-section here doesn't show that the real capture is slow."}, "known_error": "A random sample, of 69 levels of 25 defects, was repeated in HSE06 in a cell about twice as large, at one k-point. In gaps over 2 eV the levels moved by 0.3% of the gap on average, the relaxation energies by 1.5% of their mean and the barriers by 5% of theirs. In narrower gaps those were 1.3%, 7% and 27%, the last mostly in a few cases. Cross-sections typically moved under twofold, but at worst by over 10⁵ (in Ge). By the later, fuller set of those repeats, about one in nine distances between the minima, and one in seven Huang–Rhys factors, moved by 10% or more. Searching 26 crossings in all coordinates changed their barriers by about 20% of their mean, and lowered 5 by over 0.1 eV. In a small cell, VASP's HSE06 repeated 172 sums of the two relaxation energies to 0.3% of their mean in the wider gaps, and to 0.5% in the narrower. In one more it ended in another electronic state, and was 55% higher. A barrier that rests on an extended curve is rough. Searching 47 defects again, with three times the random moves, found a state that was over 0.1 eV lower at 5 of their 154 stable charges (3%), all in oxides.", "definitions": "Q is the mass-weighted distance along the straight line from the higher charge's minimum (x = 0) to the lower's (x = 1). A charge's relaxation energy is its energy at the other's structure above its own minimum. Its phonon energy is from the cell's curvature along Q about that minimum, and its Huang–Rhys factor counts the phonons in its relaxation. A barrier on the curves is the least classical energy at which the two states meet, with the carrier at its band's edge. Tunnelling or a crossing off the line can make a real activation energy far lower, and a repulsive centre's field adds to it. Marcus's is (released − λ)²/4λ, for the mean relaxation energy λ, where the two are within twofold. A capture is inverted if it releases more than the final charge's relaxation energy. Light's energies are vertical ones, between the level and that band's edge. They're given where they lie in the gap and both charges keep the carrier on the defect, and don't show that it glows. A width is at half height, for a Gaussian. It takes one vibration along the line for all those in the cell, and so is narrower than they would give wherever soft and stiff ones both take part. A cross-section is for direct capture by many phonons alone, into one final structure, and is the coefficient over √(3kT/m), with the density-of-states mass. It leaves out capture through excited or hydrogen-like states, other vibrations, Auger capture and light, so a real one can be far larger. The carrier is taken to be in its band, though many oxides trap holes by themselves. A host's atom between the sites, with an empty site beside it, has sometimes just swung aside by about 1 Å, with its bonds whole. A small v is a vacancy.", "notes_with_values_in_HSE06_unless_they_name_another_method": ["Some of these results are doubtful; see the notes after them."], "band_gap_eV": {"HSE06": 2.26, "DD-r²SCAN": 2.35, "HISS": 2.54, "r²SCAN": 1.85}, "level_above_valence_band_eV": {"HSE06": 0.63, "DD-r²SCAN": 0.65, "HISS": 0.83, "r²SCAN": 0.34}, "distance_between_the_minima_u½Å": {"HSE06": 0.86, "DD-r²SCAN": 0.82, "HISS": 0.86, "r²SCAN": 0.78}, "longest_move_of_an_atom_Å": {"HSE06": 0.04, "DD-r²SCAN": 0.04, "HISS": 0.04, "r²SCAN": 0.03}, "part_of_each_relaxation_energy_from_ions_beyond_the_cell_eV": 0.02, "states": [{"charge": 2, "net_spin_μB": 1, "structure_in_HSE06": "One Ga lies between the sites, with 4 P at 2.41 Å and 6 Ga at 2.87 Å.", "relaxation_energy_eV": {"HSE06": 0.12, "DD-r²SCAN": 0.11, "HISS": 0.14, "r²SCAN": 0.1}, "phonon_energy_meV": {"HSE06": 33, "DD-r²SCAN": 33, "HISS": 35, "r²SCAN": 32}, "Huang_Rhys_factor": {"HSE06": 3.5, "DD-r²SCAN": 3.2, "HISS": 3.7, "r²SCAN": 2.9}}, {"charge": 1, "net_spin_μB": 0, "structure_in_HSE06": "One Ga lies between the sites, with 4 P at 2.45 to 2.46 Å and 6 Ga at 2.84 to 2.85 Å.", "relaxation_energy_eV": {"HSE06": 0.11, "DD-r²SCAN": 0.11, "HISS": 0.13, "r²SCAN": 0.1}, "phonon_energy_meV": {"HSE06": 33, "DD-r²SCAN": 33, "HISS": 35, "r²SCAN": 32}, "Huang_Rhys_factor": {"HSE06": 3.3, "DD-r²SCAN": 3.0, "HISS": 3.4, "r²SCAN": 2.8}}], "electron_capture": {"reaction": "Ga_i(+2) + e⁻ → Ga_i(+1)", "centre": "attractive", "energy_released_eV": {"HSE06": 1.63, "DD-r²SCAN": 1.7, "HISS": 1.71, "r²SCAN": 1.51}, "barrier_on_the_curves_eV": {"HSE06": "over 2.5", "DD-r²SCAN": "over 2.5", "HISS": "over 2.5", "r²SCAN": "over 2.5"}, "Marcus's_barrier_eV": {"HSE06": "over 2.5", "DD-r²SCAN": "over 2.5", "HISS": "over 2.5", "r²SCAN": "over 2.5"}, "emitted_light_eV": {"HSE06": 1.51, "DD-r²SCAN": 1.59, "HISS": 1.58, "r²SCAN": 1.42}, "its_width_at_0_K_eV": {"HSE06": 0.15, "DD-r²SCAN": 0.14, "HISS": 0.16, "r²SCAN": 0.14}, "absorbed_light_that_frees_the_carrier_eV": {"HSE06": 1.75, "DD-r²SCAN": 1.81, "HISS": 1.84, "r²SCAN": 1.61}, "doubts_on_the_cross_section": "In HSE06 the capture releases over three times its relaxation energy, where one vibration gives far too little, and other routes usually take over. An attractive centre often captures much faster through its hydrogen-like states.", "direct_multiphonon_cross_section_at_300_K_cm²": {"HSE06": "under 1e-24", "DD-r²SCAN": "under 1e-24", "HISS": "under 1e-24", "r²SCAN": "under 1e-24"}, "in_HSE06": {"coupling_eV_per_u½Å": 0.019, "coupling_taken_at": "Ga_i(+1)", "Sommerfeld_factor_at_300_K": 16.0}}, "hole_capture": {"reaction": "Ga_i(+1) + h⁺ → Ga_i(+2)", "centre": "repulsive", "energy_released_eV": {"HSE06": 0.63, "DD-r²SCAN": 0.65, "HISS": 0.83, "r²SCAN": 0.34}, "Marcus's_barrier_eV": {"HSE06": 0.54, "DD-r²SCAN": 0.67, "HISS": 0.94, "r²SCAN": 0.14}, "emitted_light_eV": {"HSE06": 0.51, "DD-r²SCAN": 0.54, "HISS": 0.7, "r²SCAN": 0.23}, "its_width_at_0_K_eV": {"HSE06": 0.16, "DD-r²SCAN": 0.15, "HISS": 0.17, "r²SCAN": 0.14}, "absorbed_light_that_frees_the_carrier_eV": {"HSE06": 0.74, "DD-r²SCAN": 0.76, "HISS": 0.96, "r²SCAN": 0.43}, "doubts_on_the_cross_section": "In HSE06 the capture releases over three times its relaxation energy, where one vibration gives far too little, and other routes usually take over. The coupling along the line is very weak, as it is where symmetry forbids it, so other vibrations, or a band just past the edge, may carry the capture.", "direct_multiphonon_cross_section_at_300_K_cm²": {"HSE06": 2.6e-23, "DD-r²SCAN": 4e-24, "HISS": "under 1e-24", "r²SCAN": 1.5e-20}, "in_HSE06": {"coupling_eV_per_u½Å": 0.0006, "coupling_taken_at": "Ga_i(+2)", "Sommerfeld_factor_at_300_K": 0.043, "coefficient_at_300_K_cm³_per_s": 3.8e-16, "cross_section_cm²": {"150 K": 1.4e-24, "450 K": 2.2e-22}, "its_activation_energy_near_300_K_eV": 0.13}}, "agreement_between_methods": {"the_level_lies": {"in the gap's lower half": "HSE06, DD-r²SCAN, HISS and r²SCAN"}, "the_lower_barrier_on_the_curves_is": {"the hole's": "HSE06, DD-r²SCAN, HISS and r²SCAN"}, "the_electron's_capture_is": {"inverted": "HSE06, DD-r²SCAN, HISS and r²SCAN"}, "the_hole's_capture_is": {"inverted": "HSE06, DD-r²SCAN, HISS and r²SCAN"}, "range_of_λ_among_the_hybrids_as_percent_of_its_mean": 18}, "atoms_in_HSE06": {"orbital_that_takes_the_carrier": "By Löwdin's projections at x = 0.5 and one k-point, which can make like atoms differ, it has 31% on Ga1 (mostly s), 6% on Ga10 (mostly p), 6% on Ga11 (mostly p), 6% on Ga8 (mostly p) and 5% on Ga9 (mostly p), and 8% on the half of the atoms that is furthest from the defect.", "bonds_and_near_distances_that_change_most_Å_from_+2_to_+1": ["P4–Ga9 2.448 → 2.388", "P1–Ga11 2.450 → 2.391", "P2–Ga10 2.449 → 2.391", "Ga8–P3 2.449 → 2.391", "P4–Ga1 2.414 → 2.457", "P1–Ga1 2.412 → 2.451"], "columns": "atom | place at x = 0, in Å from the defect's middle | move to x = 1, in Å | moments at x = 0 and 1, in μB | Bader charges likewise", "nearest_atoms": ["Ga1 | 0.00 0.00 0.00 | 0.00 0.00 0.00 | 0.19 0.00 | 0.78 0.52", "P1 | -1.39 -1.39 -1.39 | -0.02 -0.03 -0.02 | 0.05 0.00 | -1.02 -0.98", "P2 | 1.39 1.39 -1.39 | 0.03 0.02 -0.02 | 0.05 0.00 | -1.02 -0.98", "P3 | -1.39 1.39 1.39 | -0.02 0.02 0.03 | 0.05 0.00 | -1.02 -0.98", "P4 | 1.39 -1.39 1.39 | 0.02 -0.02 0.02 | 0.04 0.00 | -1.03 -0.99", "Ga2 | -2.87 0.00 0.00 | 0.03 0.00 0.00 | 0.02 0.00 | 0.94 0.94", "Ga3 | 0.00 2.87 0.00 | 0.00 -0.03 0.00 | 0.02 0.00 | 0.94 0.94", "Ga4 | 0.00 0.00 2.87 | 0.00 0.00 -0.03 | 0.02 0.00 | 0.94 0.94", "Ga5 | 0.00 0.00 -2.87 | 0.00 0.00 0.03 | 0.02 0.00 | 0.94 0.94", "Ga6 | 0.00 -2.87 0.00 | 0.00 0.03 0.00 | 0.02 0.00 | 0.94 0.94", "Ga7 | 2.87 0.00 0.00 | -0.03 0.00 0.00 | 0.02 0.00 | 0.94 0.94", "Ga8 | -2.81 2.81 2.81 | 0.01 -0.01 -0.01 | 0.05 0.00 | 0.95 0.93", "Ga9 | 2.81 -2.81 2.81 | -0.01 0.01 -0.01 | 0.04 0.00 | 0.95 0.94", "Ga10 | 2.81 2.81 -2.81 | -0.01 -0.01 0.01 | 0.05 0.00 | 0.95 0.93", "Ga11 | -2.81 -2.81 -2.81 | 0.01 0.01 0.01 | 0.05 0.00 | 0.95 0.93"]}, "curves_in_HSE06": {"columns": "x | Q in u½Å | the cell's energy in eV above its own minimum, of Ga_i(+2) | of Ga_i(+1). Brackets mark a point that the curve leaves out, as one charge's electrons are changing their state there or before it, and a dash one that wasn't obtained.", "points": ["-5.33 | -4.56 | 2.605 | 3.379", "-3.90 | -3.34 | 1.399 | 2.033", "-2.52 | -2.16 | 0.593 | 1.068", "-1.19 | -1.02 | 0.135 | 0.424", "0.00 | 0.00 | 0.000 | 0.091", "0.25 | 0.21 | 0.006 | 0.052", "0.50 | 0.43 | 0.025 | 0.023", "0.75 | 0.64 | 0.056 | 0.006", "1.00 | 0.86 | 0.100 | 0.000", "2.22 | 1.90 | 0.513 | 0.149", "3.43 | 2.93 | 1.270 | 0.623", "4.56 | 3.91 | 2.349 | 1.426", "5.69 | 4.87 | (3.608) | 2.629"]}, "host_crystal": {"primitive_cell_Å": ["2.7260 -2.7260 0.0000", "-2.7260 0.0000 -2.7260", "2.7260 2.7260 0.0000"], "supercell_matrix": [[-3, -6, -3], [-3, 0, 3], [-3, 0, -3]], "nearest_image_Å": 16.4, "means_over_directions_in_r²SCAN": {"optical_permittivity": 9.38, "static_permittivity": 11.4, "mean_longitudinal_optical_phonon_meV": 49}, "masses_of_one_band_and_valley_in_HSE06": {"electron": {"density_of_states": 0.38, "harmonic_mean": 0.3}, "hole": {"density_of_states": 0.66, "harmonic_mean": 0.23}}}, "notes_on_the_results": {"notes_with_values_in_HSE06_unless_they_name_another_method": ["This Ga_i(+1) lies 0.08 eV above the lowest that was found at that charge, though at one k-point that may only reflect how it's turned. The level between the two charges' lowest states is at 0.54 eV from the valence band's edge.", "In this host bonds that should be equal can come out slightly unequal. "]}, "run_times": ["HSE06 relaxation and search for lower electronic states in our DFT code, 3 runs (217 atoms): 23 to 37 s each on one H100.", "HSE06 in our DFT code: both charges' relaxations, the points of both curves, and the searches for lower electronic states (217 atoms): 200 s on one H100.", "HSE06 relaxation of the perfect supercell, and band edges in the primitive cell, in our DFT code (216 atoms): 12 s on one H100.", "HSE06 electron–phonon couplings with the band edges in our DFT code (217 atoms): 220 s on one H100.", "DD-r²SCAN in our DFT code: both charges' relaxations, the points of both curves, and the searches for lower electronic states (217 atoms): 351 s on one H100.", "DD-r²SCAN relaxation of the perfect supercell, and band edges in the primitive cell, in our DFT code (216 atoms): 23 s on one H200.", "HISS in our DFT code: both charges' relaxations, the points of both curves, and the searches for lower electronic states (217 atoms): 246 s on one H100.", "HISS relaxation of the perfect supercell, and band edges in the primitive cell, in our DFT code (216 atoms): 26 s on one H100.", "r²SCAN in our DFT code: both charges' relaxations, the points of both curves, and the searches for lower electronic states (217 atoms): 1,675 s on 32 vCPUs (AMD EPYC 9755).", "r²SCAN relaxation of the perfect supercell, and band edges in the primitive cell, in our DFT code (216 atoms): 112 s on 32 vCPUs (Intel Xeon)."]}